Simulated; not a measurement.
{"formula": "FeRh5Zn2", "space_group": "I4/mmm", "property": "orbital make-up of the electronic states", "method": {"name": "r²SCAN, with Löwdin's projections of the states", "program": "our DFT code", "known_error": "In our tests on 61 crystals, our DFT code and VASP agreed within 0.05 eV on a centre and 1 point on a share nine times in ten, but another choice of orbitals often changes a share by 10 to 60% of itself, and typically moves a centre by 0.1 eV, or by 0.3 for an early metal's d and 0.7 for a metal's p."}, "notes": ["Our DFT code projects the states on free atoms' orbitals, made orthogonal by Löwdin's method, and our own script averages over energy, so counts and shares are approximate.", "A shell's centre is the mean energy of the middle 80% of its filled states, over all its element's atoms, and its marks are the means around their 10% and 90% points. Its count includes its share of the bonds, so a formally empty shell has one too.", "In our tests against measurement (in arXiv:1505.05245 and arXiv:2007.11150), r²SCAN put the d states of Zn and Cd 1.6 to 3.2 eV too high.", "Energies are from the Fermi level, and states are counted down to −12 eV, or −17 for Zn 3d. A shell may have gaps between its marks, so its centre is a mean and needn't be a level. Weight in a distant band can pull a mark far out, and the centre too.", "Densities of states are of both spins, and are converged to about 5%, except beside narrow peaks and in dips. Those at the Fermi level are averaged over about 0.1 eV, so beside a steep edge they take in its tail.", "The rest of the states lies in shells that aren't named, such as most elements' outer s, or in no orbital, as between the atoms. Most metals' empty p shells aren't projected on, so their neighbours' counts and shares take in part of that weight.", "The remaining notes are on the crystal's structure and ground state.", "r²SCAN puts the magnetic metals Cr, Fe and Co too low in energy beside many of their compounds, so one that has been made can seem unstable, most of all where that element is among its competing phases.", "r²SCAN can give a metal moments that are too large, or that the real one lacks, and can choose the wrong order."], "structure": {"cell": {"a": 3.892, "c": 14.198}, "sites": [["Fe", "2a", 0, 0, 0], ["Rh", "2b", 0, 0, 0.5], ["Rh", "8g", 0, 0.5, 0.1259], ["Zn", "4e", 0, 0, 0.2492]], "relaxed_in": "r²SCAN", "starting_structure": "a calculated one from the Alexandria database"}, "values": {"filled_shells": {"Fe 3d": {"electrons_per_atom": 6.4, "centre_eV": -3.57, "lower_mark_eV": -5.2, "upper_mark_eV": -0.9}, "Rh 4d": {"electrons_per_atom": 8.4, "centre_eV": -2.55, "lower_mark_eV": -4.9, "upper_mark_eV": -0.6}, "Zn 3d": {"electrons_per_atom": 10.0, "centre_eV": -7.06, "lower_mark_eV": -7.5, "upper_mark_eV": -6.1}}, "states_at_the_fermi_level_per_eV_per_atom": 0.59, "mean_states_per_eV_per_atom_in_ranges_from_the_fermi_level": {"−1.5 to 0 eV": 1.29, "−0.3 to 0 eV": 0.89, "0 to 0.3 eV": 0.51, "0 to 1.5 eV": 0.7}, "shares_at_the_fermi_level_percent": {"Rh 4d": 79, "Fe 3d": 7, "Zn 3d": 1, "the rest": 14}, "states_at_the_fermi_level_per_eV_per_atom_of_its_element": {"Fe 3d": 0.32, "Rh 4d": 0.74, "Zn 3d": 0.016}}, "ground_state": {"method": "r²SCAN", "program": "our DFT code", "energy_above_hull_meV_per_atom": 74, "magnetic_order": "antiferromagnetic"}, "notes_on_the_results": {"notes": ["Within 1.5 eV of the Fermi level the density of states, per eV and atom and averaged over about 0.1 eV, is highest (1.62) at −0.60 eV. Within 1.5 eV of the Fermi level it is lowest (0.46) at +0.30 eV."]}, "run_times": {"this_property": ["Our DFT code, r²SCAN single point with density of states (16 atoms, 243 k-points, 1,445-point k-mesh for the density of states, spin-polarised): 38 s on 16 vCPUs (AMD EPYC)."]}}